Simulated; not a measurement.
{"series": "Permittivity and gap: rutile TiO₂ with 1 Hf for Ti in 8 formula units, as a (110) film clamped to the lattice of an electrode", "what_changes": "the electrode", "about": "These values are gathered from the members' own records, and the series may have further members that aren't given here. A pair of members is compared in the methods that have both. The methods disagree on it if two put it in opposite orders, each by more than any stated margin, and it's otherwise too close to tell if one is within that margin. Signs are counted likewise. A percentage is null where the mean size is within the margin. Agreement between methods doesn't show that they're right.", "quantities": [{"quantity": "1000 over the static permittivity normal to the film", "methods_and_checks": ["DFT in VASP at 0 K, in small ordered cells, from structures that the learned potential PET-MAD proposed. Each functional has its own relaxations. A ferroelectric cell's permittivity is that of one frozen domain. So a dopant or strain that makes it more polar can lower it here, and yet raise it at room temperature, by bringing the Curie point nearer. No such permittivity has a check against measurements. Of the checks against measurements that bear on such cells, r²SCAN+rVV10 passed 1 and missed 4, as the members' records say. It missed the check of changes with doping and alloying. A doped cell is one arrangement in one shape of cell, either of which can decide the sign of a change. Undoped rutile TiO₂ is much too soft here. Its permittivity in r²SCAN+rVV10 is about 270 along a and 440 along c, against a measured 90 and 167 at room temperature, and 115 and 251 at 4 K (Samara and Peercy). So it probably turns polar too readily with strain or dopants. In PBEsol even the stress-free crystal distorts, by its vibration at (½, ½, ¼), which the real one doesn't."], "members": [{"member": "IrO₂", "note": "By formal charges, its ions' shifts give a polarisation in µC/cm² of 25.8 in r²SCAN+rVV10, 32.1 in PBEsol and 25.9 in the LDA. Its own record lists a doubt.", "LDA": 4.9}, {"member": "MoO₂", "note": "By formal charges, its ions' shifts give a polarisation in µC/cm² of 5.9 in r²SCAN+rVV10, 5.8 in PBEsol and 5.3 in the LDA. Its own record lists a doubt.", "LDA": 14.9}, {"member": "RuO₂", "note": "By formal charges, its ions' shifts give a polarisation in µC/cm² of 7.1 in r²SCAN+rVV10, 9.7 in PBEsol and 2.3 in the LDA. Its own record lists a doubt.", "LDA": 2.4}, {"member": "SnO₂", "note": "By formal charges, its ions' shifts give a polarisation in µC/cm² of 21.6 in r²SCAN+rVV10, 24.3 in PBEsol and 28.4 in the LDA. Its own record lists a doubt.", "LDA": 11.1}], "agreement": {"margin": 0.4, "all methods": {"on_each_member's_sign": {"agree": 4, "disagree": 0}, "on_each_pair's_order": {"agree": 4, "disagree": 2}}}}, {"quantity": "1000 over the mean static permittivity"}, {"quantity": "the permittivity between fields of ±1 MV/cm normal to the film", "methods_and_checks": ["DFT in VASP at 0 K, in small ordered cells, from structures that the learned potential PET-MAD proposed. Each functional has its own relaxations. Of the checks against measurements that bear on such cells, r²SCAN+rVV10 passed none and missed 1, as the members' records say. A doped cell is one arrangement in one shape of cell, either of which can decide the sign of a change."], "members": [{"member": "IrO₂", "note": "Its own record lists a doubt.", "LDA": 192.0}, {"member": "MoO₂", "note": "Its own record lists a doubt.", "LDA": 66.0}, {"member": "RuO₂", "note": "The field switches it in every functional. Its own record lists a doubt.", "LDA": 285.0}, {"member": "SnO₂", "note": "The field switches it in PBEsol. Its own record lists a doubt.", "LDA": 73.2}], "agreement": {"margin": 8.5, "all methods": {"on_each_member's_sign": {"agree": 4, "disagree": 0}, "on_each_pair's_order": {"agree": 5, "disagree": 0, "too_close_to_tell": 1}}}}, {"quantity": "the gap, in eV", "methods_and_checks": ["DFT in VASP at 0 K, in small ordered cells, from structures that the learned potential PET-MAD proposed. Each functional has its own relaxations, but for the hybrids and any G₀W₀, which are on the r²SCAN+rVV10 structures. Of the checks against measurements that bear on such cells, HSE06 passed 1 and missed none, as the members' records say. A doped cell is one arrangement in one shape of cell, either of which can decide the sign of a change."], "members": [{"member": "IrO₂", "note": "Its own record lists a doubt.", "LDA": 2.11, "HSE06": 3.67, "dielectric-dependent hybrid": 3.34}, {"member": "MoO₂", "note": "Its own record lists a doubt.", "LDA": 2.09, "HSE06": 3.7, "dielectric-dependent hybrid": 3.52}, {"member": "RuO₂", "note": "Its own record lists a doubt.", "LDA": 1.93, "HSE06": 3.58, "dielectric-dependent hybrid": 3.21}, {"member": "SnO₂", "note": "Its own record lists a doubt.", "LDA": 2.22, "HSE06": 3.79, "dielectric-dependent hybrid": 3.61}], "agreement": {"margin": 0.02, "all methods": {"on_each_member's_sign": {"agree": 4, "disagree": 0}, "on_each_pair's_order": {"agree": 5, "disagree": 0, "too_close_to_tell": 1}}}}]}